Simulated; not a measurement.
{"formula": "MgBeS2", "space_group": "I-42d", "property": "relaxed structure and formation energy", "method": {"name": "r²SCAN", "program": "dft", "known_error": "On compounds other than oxides and halides in our tests, it missed measured formation enthalpies by 0.06 eV per atom and volumes by 1.6% on average. Its competing phases and elements may have used any of our builds. Put on one zero, their energies agreed within 0.13 meV per atom in nine of ten, but about one magnetic run in fifty ended in another state."}, "notes": ["A learned potential took the relaxation's first steps, and DFT finished it. No distortion of lower symmetry was looked for, except any that an order of spins or orbitals brings, so the crystal may be unstable against one.", "The hull is built from a list of measured and predicted phases of these elements, in the same method. Most of those were relaxed by a learned potential and then loosely by DFT, which in a few left the potential's cell as it was.", "The formation energy is relative to hcp Mg, hcp Be and orthorhombic S₈.", "Our list of phases has no other structure of this formula, so none was compared.", "The gap in r²SCAN is typically 20 to 30% too narrow, by our tests."], "values": {"formation_energy_eV_per_atom": -1.386, "energy_above_hull_meV_per_atom": 63, "cohesive_energy_eV_per_atom": 4.24, "band_gap_eV": 3.66, "gap_is_direct": true, "least_direct_gap_eV": 3.66, "density_g_per_cm3": 2.23, "volume_Å3_per_atom": 18.15, "magnetic_order": "none", "dimensions_of_bonding": 3, "is_polar": false, "nearest_neighbours_Å": {"Be–S": 2.13, "Mg–S": 2.44}, "neighbours": {"Mg": "4 S at 2.44 Å [MgS₄ tetrahedron, angles 106 to 118°]", "Be": "4 S at 2.13 Å [BeS₄ tetrahedron]", "S": "2 Be at 2.13 Å (119° apart) and 2 Mg at 2.44 Å"}, "shortest_distances_of_other_pairs_Å": {"Mg–Mg": 3.68, "Mg–Be": 3.68, "Be–Be": 3.68}, "lowest_mixture_of_other_formulas": [{"formula": "BeS", "space_group": "F-43m", "share_of_atoms": 0.5, "formation_energy_eV_per_atom": -1.222, "structure_is_from": "the Materials Project"}, {"formula": "MgS", "space_group": "Fm-3m", "share_of_atoms": 0.5, "formation_energy_eV_per_atom": -1.677, "structure_is_from": "the Materials Project"}], "energy_above_that_mixture_meV_per_atom": 63}, "structure": {"cell": {"a": 5.361, "c": 10.105}, "sites": [["Mg", "4a", 0, 0, 0], ["Be", "4b", 0, 0, 0.5], ["S", "8d", 0.2986, 0.25, 0.125]], "relaxed_in": "r²SCAN", "before_relaxation": {"source": "a calculated one from the Alexandria database", "space_group": "I-42d", "cell": {"a": 5.386, "c": 10.112}, "sites": [["Mg", "4a", 0, 0, 0], ["Be", "4b", 0, 0, 0.5], ["S", "8d", 0.3005, 0.25, 0.125]]}}, "notes_on_the_results": {"notes": ["Through its 4 S, Mg shares corners with 4 Mg (Mg–S–Mg 98°) and 8 Be. Through its 4 S, Be shares corners with 8 Mg and 4 Be (Be–S–Be 119°).", "No moments survive from a start with parallel spins.", "The band gap is direct, at Γ."]}, "run_times": {"relaxation_and_ground_state": ["The learned potential PET-MAD, first guess at the structure, which DFT may not use (8 atoms): 12 s on 4 vCPUs (AMD EPYC).", "r²SCAN single point, 2 runs (8 atoms): 3 s (75 k-points, spin-polarised) and 5 s (245 k-points) on 4 vCPUs.", "r²SCAN relaxation (8 atoms, 75 k-points, 5 steps): 7 s on 4 vCPUs (Intel Xeon Platinum 8488C).", "r²SCAN single point with band energies, 2 runs (8 atoms, 75 k-points): 5 s (bands at 3 k-points) and 9 s (bands at 61 k-points) on 4 vCPUs (AMD EPYC).", "Together these used 2.7 vCPU-minutes."]}}